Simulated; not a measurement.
{"step": "cyclo[C(CH2CH3)(SiH)CHCHCHCH]* → (EtCp)* + SiH*", "abbreviations": {"EtCp": "ethylcyclopentadienyl, C7H9"}, "face": "NiSi₂(111)", "about": "Part of a network of reactions for the thermal atomic layer deposition of NiSi2 on itself. The slab was cut from the crystal at rev-vdW-DF2's lattice (a = 5.437 Å), and is 10.9 Å thick, with its lowest 50% of atoms held and Si outermost. In rev-vdW-DF2 it had the lowest surface energy of 18 endings of 9 low-index faces that aren't polar, each in its smallest cell, at chemical potentials midway between those of the film's equilibria with its two neighbouring solids. In rev-vdW-DF2's tests of this slab with Cl, CO and an adatom, a finer k-mesh than the energies' moved an energy of adsorption by up to 0.02 eV (2.5%), a wider cell (where the site was the same) by 0.009 eV (1.1%), and more held layers by 0.01 eV (1.2%), where the percentages are of those energies' mean size.", "method": "Plane-wave PAW DFT in our DFT code. rev-vdW-DF2 made the structures and vibrations, from starts that learned potentials proposed, and r²SCAN+rVV10, optB88-vdW and RPBE are single points on those structures. optB88-vdW is close kin to rev-vdW-DF2, so their agreement shows little, and RPBE has no dispersion, so it binds large fragments too weakly. A star marks what is adsorbed. Each fragment is alone in its cell on a clean face, where a film that grows is crowded and rough. Energies are electronic, with no zero-point energy unless they say so. The slab is Ni36Si72, with its lowest 54 atoms held, in a cell of 1.15 nm² by 30 Å, with a dipole correction. Its k-mesh is 2×2 shifted for structures and 3×3 shifted for energies, which are extrapolated from a Gaussian smearing of 0.2 eV. Each energy had a search for lower electronic states. rev-vdW-DF2's also tested for a magnet, and the other methods have spin only where it found one. Wavenumbers are with the slab held still, so by the reduced mass the stretch of a bond to one of its atoms is too low, by up to about half where that atom is much the lighter. Reactants and products are each at their lowest found, and apart, from runs that aren't among those timed here. Atoms count as bonded within 1.22 times the sum of their covalent radii plus 0.1 Å, and hollows of different stacking aren't told apart.", "search": "The learned potential PET-MAD began 18 scans and 40 guesses with the bonds half made, and refined the lowest, which it also tried at 24 other places. Another learned potential climbed from 32 copies of the lowest tops. A second search began from a low pose of cyclo[C(CH2CH3)(SiH)CHCHCHCH]* that DFT had relaxed. DFT tried 4 of the lowest paths, and a lower one may exist. Moves between sites and conformers are taken to be faster than the step. One calculator jumped between all these structures, which is the likely cause of any warning on its trajectory's energy.", "known_errors": ["Against 15 barriers of small molecules on Ru, Rh, Ir and NiAl, derived from measurements (three are those of functionals that match molecular beams, one of them RPBE), the mean absolute error was 0.41 eV (46% of the mean size) in rev-vdW-DF2, 0.50 (55%) in r²SCAN+rVV10, 0.35 (39%) in optB88-vdW and 0.16 (18%) in RPBE. On average rev-vdW-DF2 put the 7 from the gas 0.56 eV (77%) too low, the 5 splittings on the surface 0.29 eV (31%) too low and the 3 recombinations 0.28 eV (22%) too high. In rev-vdW-DF2, 29 differences between them of over 0.2 eV (0.87 on average) were 58% off, and 86% had the right sign. So rev-vdW-DF2 missed our pass mark (0.2 eV and 25%, with differences under 50% off and 85% right in sign). RPBE met it. Trends between faces are barely tested. No measured case had a halogen, a precursor or a large ligand, or was on Mo or a silicide.", "A random 162 steps were searched again on PET-MAD alone, about three times as hard and from another seed. In rev-vdW-DF2 its top was over 0.1 eV lower (about 14% of a typical barrier) in 24, and that much higher in 11. Only 10 of the lower ones were converged saddles that lead to the products, and those were at most 0.5 eV lower.", "As a test of the program alone, VASP made r²SCAN+rVV10 single points on the same structures for 1099 steps of smaller fragments without spin. Its barriers differed from our DFT code's by a mean 0.004 eV (0.6% of their mean size), and by at most 0.03."], "outcome": "On the lowest proposed path DFT found no saddle, and its start relaxed straight to the products. The top is no stationary point: DFT relaxed it with its reacting coordinates held where PET-MAD's path was highest, and with springs on any other bond within the adsorbate that was about to part.", "top_above_the_reactants_eV": {"rev-vdW-DF2": 0.46, "r²SCAN+rVV10": 0.55, "optB88-vdW": 0.44, "RPBE": 0.29, "range": "0.26 eV, 60% of their mean size (0.11 eV without RPBE)"}, "reaction_energy_eV": {"rev-vdW-DF2": 0.12, "r²SCAN+rVV10": 0.21, "optB88-vdW": 0.08, "RPBE": -0.11, "range": "0.32 eV, 246% of their mean size (0.13 eV without RPBE)", "signs": "differ, but only by RPBE's"}, "rates": {"about": "By transition-state theory, at kT/h over the highest in free energy of the top and the two sides, with no tunnelling, diffusion or count of equivalent paths. Where two fragments meet, a constant is per site, and is to be multiplied by both coverages. The adsorbate's atoms vibrate harmonically on a rigid slab, with imaginary modes and those under 50 cm⁻¹ raised to that, which understates the entropy of what is loosely bound.", "°C": [200, 300, 400], "forward": {"rev-vdW-DF2_zero_point_change_to_the_top_eV": -0.02, "rev-vdW-DF2_prefactor_over_the_top_at_300_°C_per_s": "3.6e+13", "log10_rate_constant_per_s": {"rev-vdW-DF2": [8.7, 9.6, 10.3], "r²SCAN+rVV10": [7.8, 8.9, 9.6], "optB88-vdW": [8.9, 9.8, 10.4], "RPBE": [10.6, 11.2, 11.6], "range": [2.8, 2.3, 2.0], "range_without_RPBE": [1.1, 0.9, 0.8]}}, "backward": {"rev-vdW-DF2_zero_point_change_to_the_top_eV": 0.01, "rev-vdW-DF2_prefactor_over_the_top_at_300_°C_per_s": "1.1e+12", "log10_rate_constant_per_s": {"rev-vdW-DF2": [8.3, 9.0, 9.4], "r²SCAN+rVV10": [8.3, 8.9, 9.4], "optB88-vdW": [8.0, 8.7, 9.2], "RPBE": [7.7, 8.5, 9.0], "range": [0.6, 0.5, 0.4], "range_without_RPBE": [0.3, 0.3, 0.2]}}}, "in_rev-vdW-DF2": {"apart": {"cyclo[C(CH2CH3)(SiH)CHCHCHCH]*": "Si to 1 Ni and 2 Si; C to 1 Si (×2)", "(EtCp)*": "C to 1 Si", "SiH*": "Si to 1 Ni and 2 Si"}, "along_the_path": {"top": {"eV_against_the_top_on_the_structures_mesh": 0.0, "parting_C8–Si9_Å": 2.56, "bonded": "Si to 1 Ni and 2 Si; C to 1 Si"}, "after": {"eV_against_the_top_on_the_structures_mesh": -0.1, "parting_C8–Si9_Å": 3.24, "bonded": "Si to 1 Ni and 2 Si; C to 1 Si"}}, "at_the_top": {"bonds_to_the_slab_Å": {"Si9–Si(s)": [2.35, 2.39], "Si9–Ni(s)": [2.56], "C11–Si(s)": [2.01]}, "own_bonds_Å": {"C1–C5": 1.53, "C5–C8": 1.5, "Si9–H10": 1.5, "C8–C11": 1.5, "C11–C13": 1.48, "C13–C15": 1.37, "C8–C17": 1.4, "C15–C17": 1.44}, "bader_charge_e": -0.37, "bader_charges_e": {"C1": 0.03, "C5": 0.05, "C8": -0.11, "Si9": 0.77, "C11": -0.52, "C13": -0.05, "C15": -0.03, "C17": -0.07}, "work_function_eV": {"clean": 4.74, "with_it": 4.03}, "d_band_centre_of_the_bonded_atoms_when_clean_eV": -2.67, "largest_move_of_a_slab_atom_Å": 0.13, "wavenumbers_cm-1": "55i 59 71 83 101 133 165 184 228 237 268 295 306 421 537 562 593 604 638 731 751 806 835 858 901 912 975 982 1019 1035 1060 1093 1114 1202 1227 1251 1324 1359 1369 1397 1431 1447 1452 1506 2091 2889 2907 2946 2961 3006 3015 3099 3108 3129", "structure_Å": "C1 0.00 0.00 4.03; H2 0.51 -0.04 5.00; H3 -1.08 0.01 4.22; H4 0.26 0.96 3.55; C5 0.35 -1.20 3.15; H6 0.01 -2.12 3.65; H7 -0.21 -1.16 2.20; C8 1.81 -1.41 2.86; Si9 2.33 0.71 1.51; H10 2.36 1.77 2.58; C11 2.28 -2.62 2.10; H12 1.62 -3.49 2.28; C13 3.68 -2.81 2.52; H14 4.32 -3.62 2.17; C15 4.05 -1.79 3.36; H16 5.04 -1.63 3.79; C17 2.90 -0.96 3.61; H18 2.87 -0.14 4.32; Ni(s) 2.32 1.74 -0.84; Si(s) 4.19 0.52 0.08; Si(s) 0.44 0.55 0.05; Si(s) 2.29 -2.68 0.09"}}, "notes": ["Another path has a saddle in rev-vdW-DF2, at +0.40 eV from this top."], "run_times": ["a search for a fragment's poses with the learned potential PET-MAD (126 atoms): 1,302 s on 16 vCPUs (Intel Xeon).", "a search for a step's saddles with the learned potential PET-MAD, 2 runs (126 atoms): 1,961 to 3,611 s each on 16 vCPUs (AMD EPYC, Intel Xeon).", "rev-vdW-DF2 search for a saddle and its ends in our DFT code, with the learned potential PET-MAD choosing the steps, 3 runs (126 atoms): 162 to 4,637 s each on 16 vCPUs (AMD EPYC, Intel Xeon).", "rev-vdW-DF2 relaxation of a slab in our DFT code (108 atoms): 33 s on 16 vCPUs (AMD EPYC).", "rev-vdW-DF2 single point on a slab in our DFT code, with a search for lower electronic states, 3 runs (108 to 126 atoms): 26 to 335 s each on 16 vCPUs (AMD EPYC).", "r²SCAN+rVV10 single point on a slab in our DFT code, with a search for lower electronic states, 2 runs (108 to 126 atoms): 154 to 322 s each on 16 vCPUs (AMD EPYC, Intel Xeon).", "optB88-vdW single point on a slab in our DFT code, with a search for lower electronic states, 2 runs (108 to 126 atoms): 47 to 83 s each on 16 vCPUs (AMD EPYC, Intel Xeon).", "RPBE single point on a slab in our DFT code, with a search for lower electronic states, 2 runs (108 to 126 atoms): 34 to 51 s each on 16 vCPUs (AMD EPYC).", "searches for saddles and their ends with a learned potential, and not DFT (126 atoms): 9 s on one shared H100.", "rev-vdW-DF2 force constants of an adsorbate by finite differences in our DFT code, 3 runs (126 atoms): 702 to 805 s each on 16 vCPUs (AMD EPYC)."]}